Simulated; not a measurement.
{"formula": "Sr2CrO3Br", "space_group": "P4/nmm", "property": "band gap", "method": {"name": "HSE06, without phonons or spin–orbit coupling", "program": "dft", "known_error": "In our tests on 44 magnetic insulators of 3d metals, HSE06 missed the measured gap, mostly an edge of absorption, by 0.7 eV on average, and was usually too wide."}, "notes": ["Whether the gap is direct is judged in the zone of the magnetic cell, which is twice as large as the crystal's primitive cell and folds its bands.", "Excitations within a partly filled d shell can absorb light far below this gap.", "The remaining notes are on the crystal's structure and ground state.", "r²SCAN+U+rVV10 can choose the wrong magnetic order, or give one to a crystal that really has none."], "structure": {"origin_choice": 2, "cell": {"a": 3.935, "c": 14.84}, "sites": [["Sr", "2c", 0.25, 0.25, 0.0901], ["Sr", "2c", 0.25, 0.25, 0.3222], ["Cr", "2c", 0.25, 0.25, 0.8001], ["O", "2c", 0.25, 0.25, 0.9267], ["O", "4f", 0.75, 0.25, 0.2157], ["Br", "2c", 0.25, 0.25, 0.5867]], "relaxed_in": "r²SCAN+U+rVV10 (U = 1 eV on Cr)", "starting_structure": "a calculated one, made by putting other elements into a structure from the Materials Project or the Crystallography Open Database and relaxing it with the learned potential PET-OMat"}, "values": {"band_gap_eV": 3.74, "gap_type": "indirect", "least_direct_gap_eV": 3.81, "sizes_of_the_largest_moments_within_atomic_spheres_μB": {"Cr": 2.31}}, "ground_state": {"method": "r²SCAN+U+rVV10", "program": "dft", "energy_above_hull_meV_per_atom": 0, "band_gap_eV": 2.44, "magnetic_order": "antiferromagnetic"}, "run_times": {"this_property": ["HSE06 single point with band energies (28 atoms, 18 k-points, bands at 9 k-points, spin-polarised): 44 s on 16 vCPUs (AMD EPYC)."]}}